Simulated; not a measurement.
{"formula": "C10H16I2N2O2", "space_group": "P2_1/c", "property": "electric field gradients and quadrupole couplings", "method": {"name": "r²SCAN+rVV10", "program": "dft", "known_error": "In our tests on 74 crystals, 83 quadrupole couplings of various elements lay typically 10% from the measured ones, and within 25% four times in five, though small ones can be far off."}, "notes": ["The gradients are for atoms at rest. Vzz is the tensor's principal value of largest size. A coupling is the size of eQVzz/h, for the isotope's tabulated quadrupole moment Q (Stone, IAEA, INDC(NDS)-0833, 2021). A site's number counts its element's sites in the structure's order.", "Spin–orbit coupling is left out, which can move the gradients at and beside I. In our tests it moved some heavy elements' by next to nothing, and Bi's in Bi₂Se₃ by over half.", "Our tests had no ²H, and no ¹⁴N in a molecule. Where water or a CH₃, NH₃ or NH₄ group turns, a measured coupling is an average, and can be far smaller.", "The remaining notes are on the crystal's structure and ground state.", "In a crystal of molecules, the gap in r²SCAN+rVV10 was typically 35 to 45% narrower than by G₀W₀ in our tests.", "With spin–orbit coupling a gap in r²SCAN+rVV10 is usually too narrow, so it needn't be nearer the real one than the gap without."], "caution": "Some of these results are doubtful; see the notes after them.", "values": {"sites": {"C1": {"Vzz_1e21_V_per_m2": 3.11, "asymmetry": 0.18}, "C2": {"Vzz_1e21_V_per_m2": 2.36, "asymmetry": 0.24}, "C3": {"Vzz_1e21_V_per_m2": 2.95, "asymmetry": 0.1}, "C4": {"Vzz_1e21_V_per_m2": 2.95, "asymmetry": 0.3}, "C5": {"Vzz_1e21_V_per_m2": -2.96, "asymmetry": 0.63}, "H1": {"Vzz_1e21_V_per_m2": 2.84, "asymmetry": 0.05, "isotope": "2H", "quadrupole_coupling_size_MHz": 0.196, "highest_NQR_line_MHz": 0.15}, "H2": {"Vzz_1e21_V_per_m2": 2.84, "asymmetry": 0.08, "isotope": "2H", "quadrupole_coupling_size_MHz": 0.196, "highest_NQR_line_MHz": 0.151}, "H3": {"Vzz_1e21_V_per_m2": 2.83, "asymmetry": 0.08, "isotope": "2H", "quadrupole_coupling_size_MHz": 0.196, "highest_NQR_line_MHz": 0.151}, "H4": {"Vzz_1e21_V_per_m2": 2.25, "asymmetry": 0.03, "isotope": "2H", "quadrupole_coupling_size_MHz": 0.156, "highest_NQR_line_MHz": 0.118}, "H5": {"Vzz_1e21_V_per_m2": 2.59, "asymmetry": 0.04, "isotope": "2H", "quadrupole_coupling_size_MHz": 0.179, "highest_NQR_line_MHz": 0.136}, "H6": {"Vzz_1e21_V_per_m2": 2.53, "asymmetry": 0.07, "isotope": "2H", "quadrupole_coupling_size_MHz": 0.175, "highest_NQR_line_MHz": 0.134}, "H7": {"Vzz_1e21_V_per_m2": 3.45, "asymmetry": 0.11, "isotope": "2H", "quadrupole_coupling_size_MHz": 0.239, "highest_NQR_line_MHz": 0.185}, "H8": {"Vzz_1e21_V_per_m2": 3.81, "asymmetry": 0.1, "isotope": "2H", "quadrupole_coupling_size_MHz": 0.263, "highest_NQR_line_MHz": 0.204}, "O": {"Vzz_1e21_V_per_m2": -12.9, "asymmetry": 0.86, "isotope": "17O", "quadrupole_coupling_size_MHz": 8.0, "highest_NQR_line_MHz": 2.17}, "N": {"Vzz_1e21_V_per_m2": 2.75, "asymmetry": 0.37, "isotope": "14N", "quadrupole_coupling_size_MHz": 1.36, "highest_NQR_line_MHz": 1.14}, "I": {"Vzz_1e21_V_per_m2": 5.52, "asymmetry": 0.93, "Vzz_axis": "at 34° to the line to its nearest atom, an H", "isotope": "127I", "quadrupole_coupling_size_MHz": 91.8, "highest_NQR_line_MHz": 24.5}}}, "structure": {"cell": {"a": 11.389, "b": 7.63, "c": 8.158, "beta": 107.49}, "sites": [["C", "4e", 0.0347, 0.099, 0.2223], ["C", "4e", 0.0653, 0.0033, 0.515], ["C", "4e", 0.0936, 0.5936, 0.3094], ["C", "4e", 0.1125, 0.0567, 0.3814], ["C", "4e", 0.1411, 0.5453, 0.1804], ["H", "4e", 0.0727, 0.1379, 0.1209], ["H", "4e", 0.1553, 0.6265, 0.435], ["H", "4e", 0.2108, 0.0672, 0.4028], ["H", "4e", 0.3024, 0.5995, 0.1164], ["H", "4e", 0.3092, 0.0844, 0.7298], ["H", "4e", 0.3164, 0.6139, 0.326], ["H", "4e", 0.379, 0.6045, 0.8868], ["H", "4e", 0.4474, 0.7226, 0.0405], ["O", "4e", 0.3652, 0.694, 0.966], ["N", "4e", 0.2742, 0.543, 0.2153], ["I", "4e", 0.378, 0.1195, 0.1661]], "relaxed_in": "r²SCAN+rVV10", "starting_structure": "a measured one from the Crystallography Open Database"}, "ground_state": {"method": "r²SCAN+rVV10", "program": "dft", "energy_above_hull_meV_per_atom": 116, "magnetic_order": "none"}, "notes_on_the_results": {"notes": ["By Löwdin's projections, I's p orbital along the axis of Vzz holds 1.85 electrons, and the two across it 1.91 each on average. These counts move charge from anions to cations, so they compare only between sites with like neighbours, and to about 0.03 electron. In our tests an imbalance of under 0.2 electron followed the gradient poorly.", "Where the asymmetry is near 1, Vzz's sign and axis say little."]}, "run_times": {"this_property": ["r²SCAN+rVV10 single point with electric field gradients (64 atoms, 60 k-points): 37 s on 16 vCPUs (Intel Xeon).", "r²SCAN+rVV10 single point (64 atoms, 60 k-points): 49 s on 16 vCPUs (Intel Xeon).", "Together these used 23 vCPU-minutes."]}}